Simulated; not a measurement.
{"formula": "MgZrRhAl", "space_group": "F-43m", "property": "Pockels effect", "method": {"name": "r²SCAN perturbation theory for χ⁽²⁾, the Raman tensors, the Born charges and the vibrations at Γ, in a clamped cell at 0 K and at low optical frequency", "program": "The DFT code, with our own scripts for combining those by Veithen, Gonze and Ghosez's formula", "known_error": "In our tests on three crystals whose gaps in r²SCAN are under 1.5 eV, CdSe's r was 0.9 times the measured one, GaAs's 1.4 times, and CuCl's had the wrong sign."}, "notes": ["r is in Voigt's notation, with x, y and z along a, b and c. Symmetry gives the entries that aren't listed, and all change sign in the inverted crystal.", "Each largest value is over all polarisations of the light and directions of the field. The field's sense, which isn't given, is the one that makes r positive, and its parts' signs follow that.", "A field E changes the refractive index n by −n³rE/2.", "A direction in square brackets is a lattice vector's.", "The remaining notes are on the crystal's structure and ground state.", "In an intermetallic compound, boride, carbide or silicide of a transition metal, the gap in r²SCAN can be too wide as well as too narrow."], "values": {"largest_r_pm_per_V": 0.28, "largest_n3r_pm_per_V": 26.0, "largest_n3r_over_the_permittivity_along_the_field_pm_per_V": 0.67, "of_the_largest_r": {"light_polarised": "along [111]", "field": "along [111]", "electrons_part_pm_per_V": 1.04, "ions_part_pm_per_V": -0.76, "clamped_permittivity_along_the_field": 39.0, "vibrations_that_give_most": [{"frequency_cm-1": 160, "part_pm_per_V": -0.92, "kinetic_energy": "56% on Rh, 18% on Zr and 17% on Mg"}, {"frequency_cm-1": 247, "part_pm_per_V": 0.22, "kinetic_energy": "58% on Al and 37% on Zr"}]}, "r_pm_per_V": {"r41": 0.24}, "electrons_parts_pm_per_V": {"r41": 0.9}, "ions_parts_pm_per_V": {"r41": -0.66}, "refractive_index": 4.517}, "structure": {"cell": {"a": 6.43}, "sites": [["Mg", "4a", 0, 0, 0], ["Zr", "4c", 0.25, 0.25, 0.25], ["Rh", "4b", 0.5, 0.5, 0.5], ["Al", "4d", 0.75, 0.75, 0.75]], "relaxed_in": "r²SCAN", "starting_structure": "a calculated one from the Open Quantum Materials Database"}, "ground_state": {"method": "r²SCAN", "program": "dft", "energy_above_hull_meV_per_atom": 53, "magnetic_order": "none"}, "notes_on_the_results": {"notes": ["The electrons' response keeps r²SCAN's own gap, which is about 0.9 eV on its k-mesh, though a mesh can miss the band edges. The cell is clamped, as above its acoustic resonances, so the part that a piezoelectric strain adds is left out.", "The product n³r is largest for about the same light and field as r.", "The ratio of n³r to the clamped permittivity along the field is largest for about the same light and field as r."]}, "run_times": {"this_property": ["r²SCAN DFPT Raman tensors and χ⁽²⁾ with their ground state (4 atoms, 5×5×5 k-mesh, 6×6×6 k-mesh for the density and further k-points of its own for the field's response): 19 s on 16 vCPUs (Intel Xeon).", "r²SCAN DFPT Γ-point phonons, permittivity and Born charges with their ground state (4 atoms, 7×7×7 k-mesh, further k-points of its own for the field's response): 13 s on 4 vCPUs (Intel Xeon).", "Together these used 5.9 vCPU-minutes."]}}